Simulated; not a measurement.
{"reaction": "Ca(thd)2 → Ca(thd) + thd", "what": "Loss of thd from bis(2,2,6,6-tetramethyl-3,5-heptanedionato)calcium as a radical, in the gas", "ligands": {"thd": "2,2,6,6-tetramethyl-3,5-heptanedionato"}, "about": "Each species is calculated as one uncharged molecule in vacuum, in its lowest form found, whatever its form in a real solid, liquid or vapour. Molecules are chosen to fill series, and some have never been made.", "series": ["Loss of thd from M(thd)2 as a radical, in the gas", "Loss of X from CaX2 as a radical, in the gas"], "method": {"program": "The DFT code, in Gaussian basis sets, with all electrons and scalar relativity (X2C).", "structures": "Shapes, conformers and spins were searched with the learned potential OrbMol-v2. The lowest few of each spin were then relaxed in PBE0-D3(BJ), which also gave the harmonic vibrations. That used x2c-TZVPPall on C and H, and the energies' basis on other atoms.", "energies": "Single points on those structures, each with a search for lower electronic states, in x2c-TZVPPall (quadruple zeta from K on) with added diffuse functions, and with no counterpoise correction. Open shells are unrestricted, and so is a singlet where that lowers it. Each species has the spin that is lowest in ωB97M-V, which is the main method. ωB97M(2) is a double hybrid.", "thermal_terms": "An ideal gas at 1 bar, of rigid rotors with PBE0-D3(BJ)'s unscaled harmonic vibrations. The entropy of modes under about 100 cm⁻¹ is damped by Grimme's formula. Only one conformer counts, so entropies and free energies of floppy molecules are rough. All the methods share these terms, and the spin–orbit shift.", "charges_and_bond_orders": "Intrinsic charges and spin populations come from the DFT code's own form of intrinsic atomic orbitals, and bond orders are Wiberg–Mayer indices in similar orbitals.", "spin_orbit_coupling": "Only degenerate radicals' first-order lowering is counted, from their PBE0 orbitals, or for a free atom from the DFT code's built-in PBE atom."}, "check_against_measurements": "This reaction counts as unchecked, as the check had too few cases like it. On 36 measured main-group bond enthalpies (nearly all to H, halogens or alkyls, and none of them to Ga or In), ωB97M-V is off by a mean of 10 kJ/mol (3.1%), and passes the marks that were set beforehand.", "check_of_the_search": "Of 139 random reactions that were searched again, with 2.5 times the effort and other random starts, 0 of 263 species and 2 of 32 saddles came out over 4 kJ/mol lower. The largest fall in a barrier was 41 kJ/mol (13%). The reaction enthalpies moved by a mean of 0.1 kJ/mol (0.04%). That leaves out 1 whose repeat hadn't ended.", "products_less_reactants": {"enthalpy_at_298_K_kJ_per_mol": {"ωB97M-V": 528.4, "PBE0-D3(BJ)": 509.9, "r²SCAN-D4": 512.1, "ωB97M(2)": 515.7}, "agreement": "The 4 values agree on its sign. They span 19 kJ/mol, or 4% of ωB97M-V's.", "its_parts_kJ_per_mol": {"ωB97M-V electronic energy": 537.5, "spin–orbit shift": 0.0, "PBE0-D3(BJ) zero-point energy": -9.0, "heating to 298 K": -0.1}, "PBE0-D3(BJ)_entropy_at_298_K_J_per_mol_K": 225, "ωB97M-V_Gibbs_energy_at_1_bar_kJ_per_mol": {"298 K": 461, "500 K": 413, "700 K": 364}, "D3(BJ)_dispersion's_part_of_PBE0's_value_kJ_per_mol": 10.0}, "the_broken_bond_in_PBE0-D3(BJ)": {"ligand": "thd", "binds": "by 2 of its 2 possible donor atoms", "distances_Å": {"Ca–O": [2.214, 2.214]}, "sum_of_those_bonds'_orders": 0.33, "ligand's_intrinsic_charge_e": -0.91, "ligand's_Bader_charge_e": -0.83, "electronic_energy_to_part_the_unrelaxed_fragments_kJ_per_mol": 561, "their_relaxation_afterwards_kJ_per_mol": {"the rest": -2, "the ligand": -41}}, "ceilings_on_the_rate": {"method": "A rough ceiling, as no path was searched: the equilibrium constant, times the rate at which the two products would rejoin if every collision of hard spheres 5 Å across did so, and at most kT/h. A barrier to rejoining, a change of spin or the need to line up makes the real rate lower, perhaps by powers of ten. It's the forward rate alone, in the high-pressure limit, so a small molecule at a reactor's pressure can be far slower, and a surface far faster. The rates aren't checked against measurements, and an error of 10 kJ/mol changes one 8-fold at 300 °C. The methods share their entropies, whose error can be tenfold too, and isn't in the spread.", "200 °C": {"log10_of_the_rate_per_s": {"ωB97M-V": -36.7, "PBE0-D3(BJ)": -34.7, "r²SCAN-D4": -34.9, "ωB97M(2)": -35.3}, "spread_across_methods_in_powers_of_ten": 2.0, "in_ωB97M-V": {"set_by": "the products' parting", "ΔH_kJ_per_mol": 527, "log10_of_the_prefactor_of_exp(−ΔH/RT)_per_s": 21.5}}, "300 °C": {"log10_of_the_rate_per_s": {"ωB97M-V": -26.5, "PBE0-D3(BJ)": -24.8, "r²SCAN-D4": -25.0, "ωB97M(2)": -25.3}, "spread_across_methods_in_powers_of_ten": 1.7, "in_ωB97M-V": {"set_by": "the products' parting", "ΔH_kJ_per_mol": 526, "log10_of_the_prefactor_of_exp(−ΔH/RT)_per_s": 21.4}}, "400 °C": {"log10_of_the_rate_per_s": {"ωB97M-V": -19.3, "PBE0-D3(BJ)": -17.8, "r²SCAN-D4": -18.0, "ωB97M(2)": -18.3}, "spread_across_methods_in_powers_of_ten": 1.4, "in_ωB97M-V": {"set_by": "the products' parting", "ΔH_kJ_per_mol": 524, "log10_of_the_prefactor_of_exp(−ΔH/RT)_per_s": 21.4}}}, "species": [{"species": "Ca(thd)2", "name": "bis(2,2,6,6-tetramethyl-3,5-heptanedionato)calcium", "formula": "C22H38CaO4", "spin": "singlet", "starts_relaxed": {"by the learned potential": 72, "by DFT, until clearly higher": 3}, "in_PBE0-D3(BJ)": {"bonds_to_the_centre": [{"ligand": "thd", "count": 2, "binds": "by 2 of its 2 possible donor atoms", "distances_Å": {"Ca–O": [2.214, 2.214]}, "sum_of_those_bonds'_orders": 0.33, "ligand's_intrinsic_charge_e": -0.91}], "angles_degrees": {"O–Ca–O": [79, 126, 127]}, "centre's_charge_e": {"intrinsic": 1.81, "Bader": 1.66}, "dipole_moment_D": 0.0, "highest_filled_level_eV": -6.42, "orbital_gap_eV": 5.24, "zero_point_energy_kJ_per_mol": 1480.2, "entropy_at_298_K_J_per_mol_K": 830, "strongest_harmonic_infrared_bands_[cm⁻¹,km/mol]": [[1472, 547], [1490, 771], [1561, 961], [1632, 1291], [3119, 334]], "atoms_Å": "Ca 0.000 0.000 0.000; C -4.144 -1.514 -2.166; C -2.892 -1.964 -2.922; C -2.529 -3.390 -2.500; C -3.176 -1.942 -4.418; C -1.741 -1.051 -2.487; O -1.491 -1.058 -1.248; C -1.047 -0.283 -3.434; C 0.018 0.587 -3.159; C 0.692 1.369 -4.291; C 0.558 2.858 -3.962; C 0.102 1.107 -5.670; C 2.173 0.982 -4.296; O 0.496 0.792 -2.007; H -4.978 -2.180 -2.397; H -3.972 -1.532 -1.090; H -4.432 -0.500 -2.452; H -2.331 -3.436 -1.430; H -1.641 -3.742 -3.030; H -3.353 -4.068 -2.733; H -3.461 -0.947 -4.763; H -2.315 -2.277 -5.000; H -4.006 -2.618 -4.638; H -1.359 -0.368 -4.459; H -0.491 3.166 -3.958; H 0.984 3.076 -2.983; H 1.082 3.454 -4.712; H -0.952 1.388 -5.722; H 0.194 0.058 -5.959; H 0.639 1.702 -6.412; H 2.708 1.567 -5.048; H 2.301 -0.076 -4.536; H 2.624 1.171 -3.322; C -2.057 1.934 4.022; C -0.550 2.196 3.955; C -0.302 3.581 3.353; C 0.029 2.151 5.363; C 0.051 1.164 2.994; O -0.418 1.187 1.821; C 1.047 0.280 3.435; C 1.671 -0.703 2.653; C 2.751 -1.606 3.259; C 3.048 -1.326 4.726; C 4.028 -1.404 2.440; C 2.275 -3.053 3.109; O 1.411 -0.922 1.435; H -2.499 1.972 3.027; H -2.538 2.689 4.648; H -2.266 0.953 4.455; H 0.767 3.799 3.299; H -0.772 4.346 3.974; H -0.717 3.644 2.348; H -0.144 1.185 5.842; H -0.454 2.915 5.976; H 1.101 2.353 5.368; H 1.360 0.364 4.460; H 3.413 -0.309 4.880; H 2.169 -1.478 5.355; H 3.825 -2.011 5.074; H 4.810 -2.078 2.797; H 3.845 -1.610 1.385; H 4.396 -0.380 2.533; H 1.366 -3.229 3.690; H 2.065 -3.283 2.065; H 3.045 -3.737 3.471"}}, {"species": "Ca(thd)", "name": "(2,2,6,6-tetramethyl-3,5-heptanedionato)calcium", "formula": "C11H19CaO2", "spin": "doublet", "⟨S²⟩_in_ωB97M-V": 0.75, "starts_relaxed": {"by the learned potential": 36, "by DFT, until clearly higher": 2}, "in_PBE0-D3(BJ)": {"bonds_to_the_centre": [{"ligand": "thd", "count": 1, "binds": "by 2 of its 2 possible donor atoms", "distances_Å": {"Ca–O": [2.17, 2.17]}, "sum_of_those_bonds'_orders": 0.34, "ligand's_intrinsic_charge_e": -0.95}], "angles_degrees": {"O–Ca–O": [79]}, "centre's_charge_e": {"intrinsic": 0.95, "Bader": 0.84}, "centre's_intrinsic_spin_population": 0.95, "dipole_moment_D": 2.79, "highest_filled_level_eV": -3.43, "orbital_gap_eV": 1.98, "zero_point_energy_kJ_per_mol": 740.4, "entropy_at_298_K_J_per_mol_K": 533, "strongest_harmonic_infrared_bands_[cm⁻¹,km/mol]": [[1450, 263], [1564, 513], [1632, 616], [3047, 139], [3121, 147]], "atoms_Å": "Ca 0.000 0.000 0.000; C 2.474 -3.273 -2.628; C 1.021 -3.131 -3.092; C 0.169 -4.218 -2.431; C 0.959 -3.295 -4.604; C 0.511 -1.780 -2.591; O 0.551 -1.620 -1.335; C 0.040 -0.813 -3.488; C -0.445 0.448 -3.122; C -0.938 1.437 -4.179; C -0.091 2.706 -4.051; C -0.846 0.913 -5.606; C -2.398 1.764 -3.855; O -0.514 0.860 -1.925; H 2.859 -4.254 -2.915; H 2.546 -3.173 -1.546; H 3.109 -2.512 -3.089; H -0.875 -4.144 -2.747; H 0.206 -4.132 -1.345; H 0.540 -5.204 -2.716; H 1.571 -2.553 -5.119; H -0.064 -3.221 -4.979; H 1.339 -4.282 -4.876; H 0.052 -1.057 -4.535; H 0.957 2.503 -4.281; H -0.452 3.463 -4.751; H -0.150 3.109 -3.041; H -1.216 1.676 -6.294; H 0.184 0.685 -5.890; H -1.452 0.017 -5.751; H -2.772 2.516 -4.554; H -3.029 0.877 -3.943; H -2.492 2.154 -2.842"}}, {"species": "thd", "name": "the neutral radical of the 2,2,6,6-tetramethyl-3,5-heptanedionato ligand", "formula": "C11H19O2", "smiles": "CC(C)(C)C(=O)C=C([O])C(C)(C)C", "spin": "doublet", "⟨S²⟩_in_ωB97M-V": 0.768}], "run_times": ["search over shapes, conformers and spins, with the learned potential OrbMol-v2, 3 runs (32 to 65 atoms): 134 to 603 s each on 4 vCPUs (AMD EPYC, Intel Xeon).", "PBE0-D3(BJ) relaxations and vibrations, in the DFT code (65 atoms): 75 s on one H200.", "single points in four functionals, with PBE0's charges and bond orders, in the DFT code (65 atoms): 33 s on one H200.", "PBE0-D3(BJ) relaxations and vibrations, in the DFT code, 2 runs (32 to 33 atoms): 229 to 697 s each on 16 vCPUs (AMD EPYC).", "single points in four functionals, with PBE0's charges and bond orders, in the DFT code, 2 runs (32 to 33 atoms): 104 to 676 s each on 16 vCPUs (AMD EPYC).", "PBE0-D3(BJ) single points of the two unrelaxed fragments, in the DFT code (33 atoms): 59 s on 16 vCPUs (AMD EPYC)."]}